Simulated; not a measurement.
{"formula": "BeSeO3·H2O", "space_group": "P2_12_12_1", "property": "point defect", "of": {"defect": "interstitial O"}, "method": {"name": "HSE06 supercell at one k-point, with the atoms held where r²SCAN left them after a search in PBEsol, and corrected for its size", "program": "VASP 6.6.1, with our DFT code for the band gap and the permittivities, and pydefect 0.10.1 for the correction"}, "notes": ["Charges from 0 to −2 were calculated, in a supercell of 128 atoms whose images lie 11.2 Å apart. There, at one mean-value k-point, away from Γ, VASP relaxed nine defect structures with PBEsol, and then, with r²SCAN, the best at each charge that the defect held. A relaxation stops, often at its first step in the second functional, once it is predicted to gain under 4 meV more in the first or 8 meV in the second, and that gain is counted. One that runs out of steps may have up to 50 meV left. The size correction (after Kumagai and Oba) uses a static permittivity of 4.4 to 6.1 by axis.", "Only its likeliest places were calculated, so a lower one may have been missed. Only the nearest neighbours are listed, so longer bonds may be left out.", "The remaining notes are on the crystal's structure and ground state.", "The gap in r²SCAN is typically 20 to 30% too narrow, by our tests."], "caution": "Some of these results are doubtful; see the notes after them.", "structure": {"cell": {"a": 5.593, "b": 7.524, "c": 7.819}, "sites": [["Be", "4a", 0.114, 0.2383, 0.2323], ["H", "4a", 0.1325, 0.5918, 0.5588], ["H", "4a", 0.2269, 0.5381, 0.1845], ["Se", "4a", 0.2077, 0.0842, 0.5764], ["O", "4a", 0.091, 0.0874, 0.0836], ["O", "4a", 0.1614, 0.767, 0.2117], ["O", "4a", 0.21, 0.8302, 0.8841], ["O", "4a", 0.2336, 0.4152, 0.142]], "relaxed_in": "r²SCAN", "starting_structure": "a calculated one from the Materials Project"}, "values": {"host_band_gap_eV": 6.58, "stable_charges": [0, -2], "further_charges_may_be_stable": true, "transition_levels": [{"charges": "0/-2", "above_valence_band_eV": 4.15, "below_conduction_band_eV": 2.43}]}, "ground_state": {"method": "r²SCAN", "program": "our DFT code", "energy_above_hull_meV_per_atom": 0, "magnetic_order": "none"}, "notes_on_the_results": {"notes": ["VASP then ran HSE06 on four of the defect's structures and on the perfect cell, with the atoms held. Those are the states that were stable in r²SCAN or might become so, and the hybrid hasn't tested any other charge. The valence-band top is the perfect cell's highest level, moved by r²SCAN's step from its k-point to the true top, and the gap of 6.6 eV is HSE06's by our DFT code.", "As the Fermi level rises through the gap, the defect's charge goes from 0 to −2. (0/−2) lies 4.15 eV above the valence-band top and 2.43 eV below the conduction-band bottom. It takes more than one electron at once (negative U), and there the charge −1 lies 0.42 eV higher. No positive state was found to be stable in the gap.", "Counting from the valence-band top, the study from r²SCAN's energies, in the same gap, has (0/−2) at 4.03 eV.", "At a charge of −2, it has 2 H at 1.46 Å and 1 Se at 1.69 Å, and one O atom has moved 1.1 Å away from it. At a charge of 0, it has 1 Se at 1.60 Å.", "At a charge of 0, HSE06 leaves a force of 0.9 eV/Å, net of any in the perfect cell, on an atom, so that state might gain up to some tenths of an eV by relaxing.", "No run was made at a positive charge, since the search stops where PBEsol shows no level of the defect's own for more holes, so such a state isn't ruled out.", "HSE06 often makes so wide a gap too narrow, by a few tenths of an eV or, in the widest, by over 2 eV, so levels may lie further from one edge or both than is given, and one just inside the true gap may be missed."], "on_the_method": {"known_error": "This sort of defect wasn't checked systematically, but donors' levels deeper than 0.1 eV were 0.3 eV from measured ones on average, and anion vacancies' 0.5 eV."}}, "run_times": {"this_property": ["Our DFT code, r²SCAN single point (32 atoms, 36 k-points): 30 s on 4 vCPUs (Intel Xeon).", "Our DFT code, HSE06 single point with band energies (32 atoms, 16 k-points, bands at 1 k-point): 62 s on 16 vCPUs (AMD EPYC).", "Our DFT code, r²SCAN single point with band energies (32 atoms, 54 k-points, bands at 4 k-points): 25 s on 4 vCPUs (AMD EPYC).", "Our DFT code, r²SCAN DFPT Γ-point phonons, permittivity and Born charges with their ground state (32 atoms, 36 k-points, further k-points of its own for the field's response): 80 s on 16 vCPUs (AMD EPYC).", "pydefect, finite-size charge corrections, 14 runs: 3 to 7 s each on 4 vCPUs (AMD EPYC), summing to 51 s.", "Its runs, timed or not, include those on the perfect crystal, and the semilocal search for the defect's structures."]}}